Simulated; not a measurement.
{"formula": "Ti3Ir", "space_group": "Pm-3n", "property": "core-level shift in X-ray photoemission", "of": {"line": "Ir 4f", "reference": "iridium, in space group 225"}, "method": {"name": "r²SCAN without spin–orbit coupling, with a core electron lifted to the Fermi level on one atom in a supercell of 32 atoms, and the valence electrons relaxed (ΔSCF). Our own script subtracts the reference crystal's result", "program": "VASP 6.6.1", "known_error": "Our only tests on magnets were ten lines of Fe, Co, Ni, NiO, Co₃Sn₂S₂, CuBi₂O₄ and VN (to which r²SCAN gives moments), of which divalent Cu's lay 1.5 eV below the measured one, and the others from 0.7 below to 0.4 above, while in ionic oxides without moments most lines were about 1 eV too high."}, "notes": ["A positive shift is a higher binding energy than the reference's. The initial-state part is from the level's depth in the ground state, and the screening part is positive where the hole is screened less well than in the reference. Satellites, vibrations and surfaces are left out.", "The level's depth is from the crystal's own cell, and the screening part from two runs of the supercell with the same settings, with the hole and without. There the hole's atom is a species of its own, and the others may have softer PAW files.", "The reference was calculated at its measured structure."], "caution": "The crystal's structure or ground state is in some doubt; see the notes after the results.", "structure": {"cell": {"a": 5.004}, "sites": [["Ti", "6c", 0.25, 0, 0.5], ["Ir", "2a", 0, 0, 0]], "relaxed_in": "r²SCAN", "starting_structure": "a measured one from the Crystallography Open Database"}, "values": {"binding_energy_from_the_fermi_level_eV": 60.14, "binding_energy_shift_eV": -0.66, "initial_state_part_eV": -0.87, "screening_part_eV": 0.21, "counted_from": "the Fermi level", "reference_counted_from": "the Fermi level"}, "ground_state": {"method": "r²SCAN", "program": "our DFT code", "energy_above_hull_meV_per_atom": 0, "magnetic_order": "ferrimagnetic"}, "notes_on_the_results": {"notes": ["The spins were started in the crystal's ferrimagnetic order. The reference, iridium, is calculated with no moments allowed, so any shift includes what the moments themselves do.", "The remaining notes are on the crystal's structure and ground state.", "DFT often gives a metal weak moments that the real one lacks, so this one's may not be real."]}, "run_times": {"this_property": ["VASP, r²SCAN ground state with its core levels, 2 runs: 13 s (1 atom, 24×24×24 k-mesh) and 3.6 min (8 atoms, 686 k-points, spin-polarised) on 16 vCPUs (AMD EPYC).", "VASP, r²SCAN ΔSCF core-level binding energy from a ground state and a core-hole run, 2 runs (4×4×4 k-mesh): 4.0 min (27 atoms) and 28 min (32 atoms, spin-polarised) on 16 vCPUs.", "Together these used 9.5 vCPU-hours.", "Its runs, timed or not, include those on its reference."]}}